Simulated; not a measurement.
{"formula": "Li5NpN4", "space_group": "Immm", "property": "electric field gradients and quadrupole couplings", "method": {"name": "r²SCAN", "program": "dft", "known_error": "In our tests on 74 crystals, 83 quadrupole couplings of various elements lay typically 10% from the measured ones, and within 25% four times in five, though small ones can be far off."}, "notes": ["The gradients are for atoms at rest. Vzz is the tensor's principal value of largest size. A coupling is the size of eQVzz/h, for the isotope's tabulated quadrupole moment Q (Stone, IAEA, INDC(NDS)-0833, 2021). A site's number counts its element's sites in the structure's order.", "Spin–orbit coupling is left out, which can move the gradients at and beside Np. In our tests it moved some heavy elements' by next to nothing, and Bi's in Bi₂Se₃ by over half.", "The remaining notes are on the crystal's structure and ground state.", "The ground state's two gaps alone don't show whether spin–orbit coupling has inverted the bands.", "With spin–orbit coupling a gap in r²SCAN is usually too narrow, unless the bands are inverted, so it needn't be nearer the real one than the gap without."], "caution": "Some of these results are doubtful; see the notes after them.", "structure": {"cell": {"a": 3.412, "b": 5.699, "c": 10.999}, "sites": [["Li", "2a", 0, 0, 0], ["Li", "8l", 0, 0.2275, 0.3207], ["Np", "2d", 0.5, 0, 0.5], ["N", "4h", 0, 0.2349, 0.5], ["N", "4j", 0.5, 0, 0.3169]], "relaxed_in": "r²SCAN", "starting_structure": "a calculated one from the Alexandria database"}, "values": {"sites": {"Li1": {"Vzz_1e21_V_per_m2": 0.32, "asymmetry": 0.82, "isotope": "7Li", "quadrupole_coupling_size_MHz": 0.305, "highest_NQR_line_MHz": 0.169}, "Li2": {"Vzz_1e21_V_per_m2": -0.097, "asymmetry": 0.54, "isotope": "7Li", "quadrupole_coupling_size_MHz": 0.094, "highest_NQR_line_MHz": 0.049}, "Np": {"Vzz_1e21_V_per_m2": null}, "N1": {"Vzz_1e21_V_per_m2": -2.03, "asymmetry": 0.85, "Vzz_axis": "along c (towards a neighbouring Li)", "isotope": "14N", "quadrupole_coupling_size_MHz": 1.0, "highest_NQR_line_MHz": 0.966}, "N2": {"Vzz_1e21_V_per_m2": -0.96, "asymmetry": 0.24, "Vzz_axis": "along a", "isotope": "14N", "quadrupole_coupling_size_MHz": 0.473, "highest_NQR_line_MHz": 0.383}}}, "ground_state": {"method": "r²SCAN", "program": "dft", "energy_above_hull_meV_per_atom": 69, "magnetic_order": "none"}, "notes_on_the_results": {"notes": ["In 10²¹ V/m², Vzz comes out as −82.5 (asymmetry 0.00) at Np. That isn't given as a value, since the f shell may be partly filled, and this calculation can't be relied on for which of its orbitals are filled.", "By Löwdin's projections, N1's p orbital along the axis of Vzz holds 1.50 electrons, and the two across it 1.33 each on average; N2's p orbital along the axis of Vzz holds 1.50 electrons, and the two across it 1.41 each on average. These counts move charge from anions to cations, so they compare only between sites with like neighbours, and to about 0.03 electron. In our tests an imbalance of under 0.2 electron followed the gradient poorly.", "Where the asymmetry is near 1, Vzz's sign and axis say little.", "The remaining notes are on the crystal's structure and ground state.", "At its size, the gap in r²SCAN is typically 20 to 40% too narrow, by our tests, and can be under half the real one."]}, "run_times": {"this_property": ["r²SCAN single point with electric field gradients (10 atoms, 432 k-points): 15 s on 4 vCPUs (Intel Xeon).", "r²SCAN single point (10 atoms, 432 k-points): 19 s on 4 vCPUs (Intel Xeon).", "Together these used 2.3 vCPU-minutes."]}}